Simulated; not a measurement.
{"formula": "FeNi3Ge", "space_group": "C2/c", "property": "orbital make-up of the electronic states", "method": {"name": "r²SCAN, with Löwdin's projections of the states", "program": "our DFT code", "known_error": "In our tests on 61 crystals, our DFT code and VASP agreed within 0.05 eV on a centre and 1 point on a share nine times in ten, but another choice of orbitals often changes a share by 10 to 60% of itself, and typically moves a centre by 0.1 eV, or by 0.3 for an early metal's d and 0.7 for a metal's p."}, "notes": ["Our DFT code projects the states on free atoms' orbitals, made orthogonal by Löwdin's method, and our own script averages over energy, so counts and shares are approximate.", "A shell's centre is the mean energy of the middle 80% of its filled states, over all its element's atoms, and its marks are the means around their 10% and 90% points. Its count includes its share of the bonds, so a formally empty shell has one too.", "Energies are from the Fermi level, and states are counted down to −12 eV, or −17 for Ge 4s and Ge 4p. A shell may have gaps between its marks, so its centre is a mean and needn't be a level. Weight in a distant band can pull a mark far out, and the centre too.", "Densities of states are of both spins, and are converged to about 5%, except beside narrow peaks and in dips. Those at the Fermi level are averaged over about 0.1 eV, so beside a steep edge they take in its tail.", "The rest of the states lies in shells that aren't named, such as most elements' outer s, or in no orbital, as between the atoms. Most metals' empty p shells aren't projected on, so their neighbours' counts and shares take in part of that weight.", "The remaining notes are on the crystal's structure and ground state.", "r²SCAN puts the magnetic metals Cr, Fe and Co too low in energy beside many of their compounds, so one that has been made can seem unstable, most of all where that element is among its competing phases.", "r²SCAN can give a metal moments that are too large, or that the real one lacks, and can choose the wrong order."], "values": {"filled_shells": {"Fe 3d": {"electrons_per_atom": 6.6, "centre_eV": -3.62, "lower_mark_eV": -5.4, "upper_mark_eV": -1.3}, "Ni 3d": {"electrons_per_atom": 8.9, "centre_eV": -2.3, "lower_mark_eV": -4.2, "upper_mark_eV": -0.9}, "Ge 4s": {"electrons_per_atom": 1.5, "centre_eV": -10.23, "lower_mark_eV": -11.7, "upper_mark_eV": -4.5}, "Ge 4p": {"electrons_per_atom": 3.3, "centre_eV": -4.94, "lower_mark_eV": -7.2, "upper_mark_eV": -1.5}}, "states_at_the_fermi_level_per_eV_per_atom": 0.46, "mean_states_per_eV_per_atom_in_ranges_from_the_fermi_level": {"−1.5 to 0 eV": 1.14, "−0.3 to 0 eV": 0.54, "0 to 0.3 eV": 0.52, "0 to 1.5 eV": 0.72}, "shares_at_the_fermi_level_percent": {"Ni 3d": 61, "Fe 3d": 17, "Ge 4p": 11, "Ge 4s": 2, "the rest": 9}, "states_at_the_fermi_level_per_eV_per_atom_of_its_element": {"Fe 3d": 0.4, "Ni 3d": 0.47, "Ge 4s": 0.036, "Ge 4p": 0.25}}, "structure": {"cell": {"a": 4.251, "b": 12.976, "c": 4.246, "beta": 103.82}, "sites": [["Fe", "4e", 0, 0.1446, 0.25], ["Ni", "4e", 0, 0.5535, 0.25], ["Ni", "4e", 0, 0.7502, 0.25], ["Ni", "4e", 0, 0.9484, 0.25], ["Ge", "4e", 0, 0.3572, 0.25]], "relaxed_in": "r²SCAN", "starting_structure": "a calculated one from the Alexandria database"}, "ground_state": {"method": "r²SCAN", "program": "our DFT code", "energy_above_hull_meV_per_atom": 41, "magnetic_order": "ferromagnetic"}, "notes_on_the_results": {"notes": ["Within 1.5 eV of the Fermi level the density of states, per eV and atom and averaged over about 0.1 eV, is highest (1.95) at −1.35 eV. Within 1.5 eV of the Fermi level it is lowest (0.42) at +0.10 eV."]}, "run_times": {"this_property": ["Our DFT code, r²SCAN single point with density of states (10 atoms, 9×9×9 k-mesh, 4,624-point k-mesh for the density of states, spin-polarised): 2.8 min on 16 vCPUs (AMD EPYC)."]}}